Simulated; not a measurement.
{"formula": "C13H22O2", "space_group": "P2_1", "property": "spin–orbit splittings at the band edges", "method": {"name": "r²SCAN with spin–orbit coupling", "program": "dft", "known_error": "In our tests on 11 semiconductors with no atom heavier than tellurium, r²SCAN's split-off energies were typically 5% under the measured ones (in Carrier and Wei, arXiv:cond-mat/0403409), while its gaps are usually too narrow, and its spin splittings have had only one test against measurement (Sakano et al., arXiv:1205.3005)."}, "notes": ["The bands, and so the gap, were made self-consistent with spin–orbit coupling, with no atom moved.", "Coordinates of k are in the reciprocal axes of the conventional cell.", "The remaining notes are on the crystal's structure and ground state.", "In a crystal of molecules, the gap in r²SCAN+rVV10 was typically 35 to 45% narrower than by G₀W₀ in our tests."], "values": {"r²SCAN_gap_without_the_coupling_eV": 5.03, "r²SCAN_gap_with_the_coupling_eV": 5.03, "valence_top_at": "zone-boundary point k = (0.5, 0, −0.5)", "conduction_bottom_at": "zone-boundary point k = (0.5, 0, −0.5)", "valence_spin_splitting_meV": 0, "valence_spin_splitting_coefficient_α_eV_Å": "under 0.05", "conduction_spin_splitting_meV": 0, "conduction_spin_splitting_coefficient_α_eV_Å": "under 0.05"}, "structure": {"cell": {"a": 7.819, "b": 7.117, "c": 10.13, "beta": 90.27}, "sites": [["C", "2a", 0.0061, 0, 0.2023], ["C", "2a", 0.0255, 0.0969, 0.7371], ["C", "2a", 0.1428, 0.6996, 0.2884], ["C", "2a", 0.1607, 0.3912, 0.8263], ["C", "2a", 0.1611, 0.87, 0.1982], ["C", "2a", 0.1824, 0.2284, 0.7243], ["C", "2a", 0.1958, 0.3066, 0.5826], ["C", "2a", 0.2402, 0.1578, 0.48], ["C", "2a", 0.3107, 0.5217, 0.8329], ["C", "2a", 0.3469, 0.1182, 0.7561], ["C", "2a", 0.3884, 0.9675, 0.6537], ["C", "2a", 0.3915, 0.5693, 0.9437], ["C", "2a", 0.4029, 0.0517, 0.5158], ["H", "2a", -0.0045, 0.0664, 0.2992], ["H", "2a", 0.0081, 0.8804, 0.8636], ["H", "2a", 0.0259, 0.1052, 0.022], ["H", "2a", 0.0371, -0.0186, 0.6661], ["H", "2a", 0.0779, 0.3774, 0.5528], ["H", "2a", 0.1354, 0.0564, 0.4719], ["H", "2a", 0.1481, 0.3268, 0.924], ["H", "2a", 0.1505, 0.7413, 0.3925], ["H", "2a", 0.177, 0.8225, 0.096], ["H", "2a", 0.2481, 0.6011, 0.2721], ["H", "2a", 0.2514, 0.2235, 0.3826], ["H", "2a", 0.276, 0.9506, 0.2229], ["H", "2a", 0.2955, 0.4142, 0.5811], ["H", "2a", 0.2886, 0.8592, 0.6533], ["H", "2a", 0.3353, 0.0554, 0.8541], ["H", "2a", 0.3526, 0.5845, 0.7407], ["H", "2a", 0.3529, 0.5117, 0.0383], ["H", "2a", 0.4269, 0.9424, 0.4422], ["H", "2a", 0.4535, 0.218, 0.7612], ["H", "2a", 0.4975, 0.6677, 0.9443], ["H", "2a", 0.5069, 0.8955, 0.6818], ["H", "2a", 0.5125, 0.1478, 0.5129], ["O", "2a", 0.0239, 0.0178, 0.8667], ["O", "2a", 0.0311, 0.1525, 0.1135]], "relaxed_in": "r²SCAN+rVV10", "starting_structure": "a measured one from the Crystallography Open Database"}, "ground_state": {"method": "r²SCAN+rVV10", "program": "dft", "energy_above_hull_meV_per_atom": 109, "magnetic_order": "none"}, "notes_on_the_results": {"notes": ["Without the coupling, neither edge is a threefold level that lies clear of the other bands, so no split-off energy is given.", "Spins at the valence edge: the band's two branches lie within 1 meV of each other. Near the zone-boundary point k = (0.5, 0, −0.5) they have no splitting that is linear in k, or one with a coefficient under 0.05 eV Å.", "Spins at the conduction edge: the band's two branches lie within 1 meV of each other. Near the zone-boundary point k = (0.5, 0, −0.5) they have no splitting that is linear in k, or one with a coefficient under 0.05 eV Å."]}, "run_times": {"this_property": ["r²SCAN single point, 2 runs (74 atoms): 16 s (24 k-points) and 41 s (72 k-points) on 16 vCPUs (Intel Xeon).", "r²SCAN single point with band energies, 2 runs (74 atoms, 24 k-points): 15 s (bands at 17 k-points) and 80 s (bands at 55 k-points) on 16 vCPUs (Intel Xeon).", "r²SCAN+SOC single point with band energies (74 atoms, 24 k-points, with a search for the band edges over many further k-points): 92 s on 16 vCPUs (AMD EPYC).", "Together these used 65 vCPU-minutes."]}}